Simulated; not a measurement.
{"formula": "YNb2Si2", "space_group": "I4/mmm", "property": "optical response and colour of a metal", "method": {"name": "r²SCAN", "program": "dft", "known_error": "In our tests on 21 metals, its reflectance near 633 nm missed the measured one by 4 percentage points in the median, but by 19 to 28 in copper, TiN and AuAl₂, and in an earlier test by 38 in VN."}, "notes": ["The spectrum is that of independent particles, without local fields or spin–orbit coupling. The free electrons' damping isn't calculated, but taken as 0.1 eV. The transitions between bands are smeared by 0.1 eV, and their lifetimes, which would smooth peaks and dips, are left out.", "A reflectance is a flat surface's at normal incidence, and the colour is that of its mirror reflection in daylight. They and ε are means over polarisations. The film is free-standing and has that mean ε, and the sunlight is AM1.5G. The sphere is far smaller than the wavelength, and a value for a range is a mean over photon energy.", "The lowest plasmon is taken as the first energy at which ε₁ rises through zero with an ε₂ under 2, or under 5 if that zero is sharp. The strongest peak of energy loss can lie far higher. Over 8 eV ε₁ often grazes zero, so the plasmon can be many eV wide, and another zero could have counted. Its energy hasn't been tested against measurement."], "structure": {"cell": {"a": 4.02, "c": 11.657}, "sites": [["Y", "2a", 0, 0, 0], ["Nb", "4d", 0, 0.5, 0.25], ["Si", "4e", 0, 0, 0.398]], "relaxed_in": "r²SCAN", "starting_structure": "a calculated one from the Open Quantum Materials Database"}, "values": {"unscreened_plasma_energy_of_free_electrons_eV": 4.08, "least_unscreened_plasma_energy_over_polarisations_eV": 2.7, "polarisation_of_plasmon_and_onset": "across c", "lowest_plasmon_eV": 17.74, "interband_onset_eV": null, "reflectance_percent": {"450 nm": 51, "550 nm": 53, "633 nm": 54, "650 nm": 54}, "permittivity_at_633_nm": {"ε1": 6.7, "ε2": 25}, "interband_ε2": {"0.5 eV": 19, "0.75 eV": 17, "1 eV": 20, "1.25 eV": 22, "1.5 eV": 24, "2 eV": 24, "3 eV": 19, "5 eV": 9.7}, "colour_CIELAB": {"L*": 78, "a*": 0, "b*": 2, "C*": 2}, "sunlight_absorbed_by_an_opaque_piece_percent": 46, "daylight_through_a_10_nm_film_percent": 19, "width_of_hyperbolic_range_eV": 0.0, "absorption_of_a_small_sphere_in_water_um2_per_um3": {"400 to 700 nm": 12, "700 to 1350 nm": 4.5}, "mean_interband_ε2_from_800_to_2500_nm": 20}, "ground_state": {"method": "r²SCAN", "program": "dft", "energy_above_hull_meV_per_atom": 61, "magnetic_order": "none"}, "notes_on_the_results": {"notes": ["The free electrons' plasma energy is 4.08 eV (4.6 across c and 2.7 along c). The plasmon is given for light polarised across c, where the crystal conducts best. That polarisation's ε₁ first rises through zero at 0.90 eV, but with an ε₂ of 17 that is too damped to count as a plasmon. The lowest zero that is sharp, or has little loss, is the plasmon at 17.74 eV.", "Up to 8 eV, the mean ε₂ of the transitions between bands has local peaks of 25 at 1.7 eV and 9.8 at 7.1 eV. For light polarised across c, the ε₂ of the transitions between bands is already over 1 at 0.3 eV, the lowest energy that is looked at, so no onset is given. A clear window, in which it stays under 1 just above the plasmon, is looked for only where the plasmon lies under 5 eV.", "The absorption of a small sphere of it in water has no strong, clear peak between 0.5 and 5 eV, but rises to 50 μm² per μm³ by 5 eV. The sphere's plasmon needs ε₁ near −3.5 and a small ε₂.", "From 3.84 eV to 5.33 eV, ε₁ is negative for one polarisation and positive for another, and that is the widest of several such stretches. But to count as hyperbolic it has to be larger in size than ε₂ in both, and no such range is 0.05 eV wide. Within that stretch it comes nearest at 4.21 eV, where ε is −1.1 + 9.6i across c and 0.97 + 8.4i along c."]}, "run_times": {"this_property": ["r²SCAN single point with independent-particle optics (5 atoms, 800 k-points, 400-point k-mesh for the optics, 66 bands, k·p interpolation between the k-points): 31 s on 4 vCPUs (AMD EPYC)."]}}